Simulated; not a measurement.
{"formula": "ScPd4Ga3", "space_group": "R-3m", "property": "optical response and colour of a metal", "method": {"name": "r²SCAN", "program": "dft", "known_error": "In our tests on 21 metals, its reflectance near 633 nm missed the measured one by 4 percentage points in the median, but by 19 to 28 in copper, TiN and AuAl₂, and in an earlier test by 38 in VN."}, "notes": ["The spectrum is that of independent particles, without local fields or spin–orbit coupling. The free electrons' damping isn't calculated, but taken as 0.1 eV. The transitions between bands are smeared by 0.1 eV, and their lifetimes, which would smooth peaks and dips, are left out.", "A reflectance is a flat surface's at normal incidence, and the colour is that of its mirror reflection in daylight. They and ε are means over polarisations. The film is free-standing and has that mean ε, and the sunlight is AM1.5G. The sphere is far smaller than the wavelength, and a value for a range is a mean over photon energy.", "The lowest plasmon is taken as the first energy at which ε₁ rises through zero with an ε₂ under 2, or under 5 if that zero is sharp. The strongest peak of energy loss can lie far higher. Over 8 eV ε₁ often grazes zero, so the plasmon can be many eV wide, and another zero could have counted. Its energy hasn't been tested against measurement."], "values": {"unscreened_plasma_energy_of_free_electrons_eV": 5.56, "least_unscreened_plasma_energy_over_polarisations_eV": 4.74, "polarisation_of_plasmon_and_onset": "across c", "lowest_plasmon_eV": 13.39, "interband_onset_eV": null, "reflectance_percent": {"450 nm": 44, "550 nm": 49, "633 nm": 49, "650 nm": 49}, "permittivity_at_633_nm": {"ε1": -2.5, "ε2": 13}, "interband_ε2": {"0.5 eV": 88, "0.75 eV": 34, "1 eV": 20, "1.25 eV": 17, "1.5 eV": 14, "2 eV": 13, "3 eV": 11, "5 eV": 7.2}, "plasmonic_quality_−ε1/ε2_at_633_nm": 0.19, "colour_CIELAB": {"L*": 75, "a*": -1, "b*": 4, "C*": 4}, "sunlight_absorbed_by_an_opaque_piece_percent": 38, "daylight_through_a_10_nm_film_percent": 34, "width_of_hyperbolic_range_eV": 0.0, "absorption_of_a_small_sphere_in_water_um2_per_um3": {"400 to 700 nm": 21, "700 to 1350 nm": 7.3}, "mean_interband_ε2_from_800_to_2500_nm": 29}, "structure": {"cell": {"a": 4.432, "c": 21.534}, "sites": [["Sc", "3a", 0, 0, 0], ["Pd", "6c", 0, 0, 0.1298], ["Pd", "6c", 0, 0, 0.3845], ["Ga", "3b", 0, 0, 0.5], ["Ga", "6c", 0, 0, 0.2553]], "relaxed_in": "r²SCAN", "starting_structure": "a calculated one from the Alexandria database"}, "ground_state": {"method": "r²SCAN", "program": "dft", "energy_above_hull_meV_per_atom": 55, "magnetic_order": "none"}, "notes_on_the_results": {"notes": ["The free electrons' plasma energy is 5.56 eV (5.9 across c and 4.7 along c). The plasmon is given for light polarised across c, where the crystal conducts best. That polarisation's ε₁ first rises through zero at 1.88 eV, but with an ε₂ of 9.4 that is too damped to count as a plasmon. The lowest zero that is sharp, or has little loss, is the plasmon at 13.39 eV.", "For light polarised across c, the ε₂ of the transitions between bands is already over 1 at 0.3 eV, the lowest energy that is looked at, so no onset is given. A clear window, in which it stays under 1 just above the plasmon, is looked for only where the plasmon lies under 5 eV.", "At 633 nm, by axis, ε is 0.98 + 10i across c and −9.5 + 18i along c. Depending on the polarisation, it reflects 41% across c and 64% along c, a contrast of 23 points.", "Between 0.5 and 5 eV, a small sphere of it in water absorbs with its most prominent peak at 1.72 eV, where its cross-section for each volume is 18 μm² per μm³ and ε is −3.6 + 7.7i for the polarisation that absorbs most. By 5 eV that cross-section has risen further, to 58. The sphere's plasmon needs ε₁ near −3.5 and a small ε₂.", "From 1.88 eV to 3.03 eV, ε₁ is negative for one polarisation and positive for another, and that is the widest of several such stretches. But to count as hyperbolic it has to be larger in size than ε₂ in both, and no such range is 0.05 eV wide. Within that stretch it comes nearest at 2.56 eV, where ε is 1.7 + 12i across c and −4.7 + 11i along c."]}, "run_times": {"this_property": ["r²SCAN single point with independent-particle optics (8 atoms, 500 k-points, 126 bands, k·p interpolation between the k-points): 1.7 min on 4 vCPUs (Intel Xeon)."]}}